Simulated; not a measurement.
{"formula": "CsKBe2Cl6", "space_group": "C2/c", "property": "refractive index and optical absorption", "method": {"name": "r²SCAN+rVV10 by independent particles, moved to HSE06's gap, without excitons, local fields, phonons or spin–orbit coupling", "program": "dft", "known_error": "In our tests on 54 crystals with direct gaps over 1.2 eV, it missed the refractive index measured below the gap by 3% on average, while Abbe numbers were about a quarter too high, and absorption near the edge was often only half the measured."}, "notes": ["The onsets rest on HSE06's gap, which is too narrow in such halides, and leave out excitons, which lower a real edge and so take back part of that error. In our tests on five, that gap lay from 1.5 eV under the measured edge of absorption to 0.3 above it.", "The remaining notes are on the crystal's structure and ground state.", "The gap of a halide in r²SCAN+rVV10 is typically 25 to 35% too narrow, by our tests."], "values": {"refractive_index_at_long_wavelengths": 1.55, "electronic_permittivity": 2.41, "refractive_index_at_589_nm": 1.57, "refractive_index_at_589_nm_by_polarisation": {"at 35° from c": 1.53, "along b": 1.58, "at 55° from a": 1.59}, "birefringence_at_long_wavelengths": 0.052, "birefringence_at_589_nm": 0.055, "abbe_number": 54, "onset_of_direct_absorption_at_1_per_μm_eV": 7.22, "onset_above_band_gap_eV": 0.49, "onset_of_direct_absorption_at_10_per_μm_eV": 7.75, "direct_absorption_at_589_nm_per_μm": 0, "efficiency_of_an_ideal_solar_cell_0.5_μm_thick_by_direct_absorption_percent": 0.0}, "structure": {"cell": {"a": 11.078, "b": 13.041, "c": 9.031, "beta": 110.19}, "sites": [["Cs", "4e", 0, 0.1502, 0.25], ["K", "4e", 0, 0.589, 0.25], ["Be", "8f", 0.248, 0.3842, 0.2932], ["Cl", "8f", 0.0894, 0.3877, 0.1172], ["Cl", "8f", 0.1627, 0.2434, 0.6479], ["Cl", "8f", 0.1939, 0.0054, 0.0819]], "relaxed_in": "r²SCAN+rVV10", "starting_structure": "a calculated one from the Alexandria database"}, "ground_state": {"method": "r²SCAN+rVV10", "program": "dft", "energy_above_hull_meV_per_atom": 66, "magnetic_order": "none"}, "notes_on_the_results": {"notes": ["Every transition is moved up by 0.82 eV, which makes the least direct gap 6.82 eV, as in HSE06. The band gap in HSE06 is 6.73 eV, and without phonons nothing is absorbed between the two.", "The transition across r²SCAN+rVV10's least direct gap, at Γ, is forbidden or nearly so: its Kane energy 2|p|²/m is under 0.01 eV. The first transition at that point whose mean Kane energy is 1 eV or more lies 0.40 eV higher.", "Direct absorption that is under 1 per μm, but can still matter in a thick piece, begins at the least direct gap of 6.82 eV.", "Some polarisation reaches 1 per μm at 7.14 eV, and at 7.42 eV all of them do, a spread of 0.28 eV. The first polarisation lies at 35° from a and the last at 31° from a, 66° apart.", "Up to 14 eV, the mean ε₂, smoothed by 0.1 eV, has peaks of 2.1 at 8.6 eV and 3.2 at 10.7 eV."]}, "run_times": {"this_property": ["HSE06 single point with band energies (20 atoms, 12 k-points, bands at 3 k-points): 17 s on 16 vCPUs (Intel Xeon).", "r²SCAN+rVV10 single point with independent-particle optics (20 atoms, 36 k-points, 18-point k-mesh for the optics, 180 bands, k·p interpolation between the k-points): 45 s on 16 vCPUs (Intel Xeon).", "r²SCAN+rVV10 single point with independent-particle optics (20 atoms, 36 k-points, 1 k-point for the optics, 66 empty bands): 25 s on 16 vCPUs (Intel Xeon).", "Together these used 23 vCPU-minutes."]}}